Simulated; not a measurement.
{"formula": "Ra2NiCoS4", "space_group": "P4mm", "property": "electric field gradients and quadrupole couplings", "method": {"name": "r²SCAN", "program": "our DFT code", "known_error": "In our tests on 74 crystals, none a known magnet or with a U, 83 quadrupole couplings lay typically 10% from the measured ones, but small ones can be far off, and in four salts with nearly degenerate d orbitals Fe's Mössbauer splittings were mostly 1.6 to 3 times too large."}, "notes": ["The gradients are for atoms at rest. Vzz is the tensor's principal value of largest size. A coupling is the size of eQVzz/h, for the isotope's tabulated quadrupole moment Q (Stone, IAEA, INDC(NDS)-0833, 2021). A site's number counts its element's sites in the structure's order.", "The gradient at Ni is less sure than the known error says. In our repeats of gradients over 0.3 × 10²¹ V/m² that passed our other checks, our DFT code's and VASP's sizes differed by over a quarter at 17 of 48 sites of Ni and 12 of 44 of Ir, against 4% of all others.", "We haven't compared a gradient at Ra1 and Ra2 with measurement, so the known error doesn't cover it.", "The gradients are those of the magnetic state, whose order, uneven filling of the orbitals or slight distortion can give a site a gradient or an asymmetry that the structure's symmetry forbids. Where it makes a site's atoms differ, the largest is given. An NQR line leaves out the hyperfine field of that order, which would split it.", "The values leave out spin–orbit coupling.", "The remaining notes are on the crystal's structure and ground state.", "Nearly all the compounds of Ra from which the hull is built are copies of like elements' compounds, so a missing competing phase is likelier than usual.", "r²SCAN can give a metal moments that are too large, or that the real one lacks, and can choose the wrong order."], "caution": "Some of these results are doubtful; see the notes after them.", "values": {"sites": {"Ra1": {"Vzz_1e21_V_per_m2": 12.7, "asymmetry": 0.07}, "Ra2": {"Vzz_1e21_V_per_m2": 13.3, "asymmetry": 0.02}, "Ni": {"Vzz_1e21_V_per_m2": 2.18, "asymmetry": 0.22, "isotope": "61Ni", "quadrupole_coupling_size_MHz": 8.54, "highest_NQR_line_MHz": 4.31}, "Co": {"Vzz_1e21_V_per_m2": -4.69, "asymmetry": 0.9, "Vzz_axis": "at right angles to c", "isotope": "59Co", "quadrupole_coupling_size_MHz": 47.6, "highest_NQR_line_MHz": 9.32}, "S1": {"Vzz_1e21_V_per_m2": 7.65, "asymmetry": 0.03, "isotope": "33S", "quadrupole_coupling_size_MHz": 12.8, "highest_NQR_line_MHz": 6.42}, "S2": {"Vzz_1e21_V_per_m2": 4.55, "asymmetry": 0.78, "isotope": "33S", "quadrupole_coupling_size_MHz": 7.63, "highest_NQR_line_MHz": 4.19}, "S3": {"Vzz_1e21_V_per_m2": -1.78, "asymmetry": 0.79, "isotope": "33S", "quadrupole_coupling_size_MHz": 2.99, "highest_NQR_line_MHz": 1.64}}}, "structure": {"cell": {"a": 4.619, "c": 9.038}, "sites": [["Ra", "1a", 0, 0, 0], ["Ra", "1b", 0.5, 0.5, 0.3961], ["Ni", "1a", 0, 0, 0.6136], ["Co", "1b", 0.5, 0.5, 0.7814], ["S", "1a", 0, 0, 0.3569], ["S", "1b", 0.5, 0.5, 0.0356], ["S", "2c", 0.5, 0, 0.6929]], "relaxed_in": "r²SCAN", "starting_structure": "a guess, made by putting other elements into another crystal's structure, with its cell estimated from like compounds, by learned potentials and a fit to DFT's volumes"}, "ground_state": {"method": "r²SCAN", "program": "our DFT code", "energy_above_hull_meV_per_atom": 29, "magnetic_order": "antiferromagnetic"}, "notes_on_the_results": {"notes": ["By Löwdin's projections, Co's d orbitals hold 7.49 electrons, and dxy + dx²−y² − (dxz + dyz)/2 − dz² is −0.18, with z along the axis of Vzz. These counts move charge from anions to cations, so they compare only between sites with like neighbours, and to about 0.03 electron. A positive imbalance makes Vzz more positive, but uneven p orbitals, which aren't counted, often outweigh it.", "At Ra1, Ra2, Ni, S1, S2 and S3, a coarser mesh of k-points may change the gradient by up to a quarter, or by 0.04 × 10²¹ V/m² where it is small.", "Where the asymmetry is near 1, Vzz's sign and axis say little.", "The remaining notes are on the crystal's structure and ground state.", "The ground state's bands, in r²SCAN, touch or overlap only slightly, and that functional can close a real gap.", "Spin–orbit coupling takes the ground state's density of states at the Fermi level from 0.17 to 0.29 per eV per atom."]}, "run_times": {"this_property": ["Our DFT code, r²SCAN single point with electric field gradients, 2 runs (16 atoms, spin-polarised): 2.6 min (490 k-points) and 3.7 min (240 k-points) on 16 vCPUs.", "Our DFT code, r²SCAN single point (16 atoms, 240 k-points, spin-polarised): 5.3 min on 16 vCPUs (Intel Xeon).", "Together these used 3.1 vCPU-hours."]}}